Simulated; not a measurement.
{"formula": "SnMoF6", "space_group": "C2/m", "property": "magnetic ground state among collinear orders", "method": {"name": "r²SCAN+U (U = 2.7 eV on Mo)", "program": "dft", "known_error": "On oxides and halides with a U in our tests, it told rightly whether a magnet has a net moment or is an antiferromagnet in 158 of 184, missed measured ordered moments by 0.3 μB on average, and gave an order to 10 of 11 that really have none. Its competing phases and elements may have used one too. Put on one zero, their energies agreed within 0.13 meV per atom in nine of ten, but about one magnetic run in fifty ended in another state."}, "notes": ["The moments are spins alone, and a site's is that within a sphere whose radius is about 0.4 of its atom's shortest bond. That holds only a third to three quarters of a 4d or 5d ion's spin.", "A label such as F1 counts that element's sites, in the structure's order.", "The values with spin–orbit coupling rest on a further run, with no atom moved and the spins started along c. All the others leave it out.", "The gap in r²SCAN+U may be too narrow, but a U on Mo or W can also open a gap in a crystal that is really a metal.", "With a U, an order of the d orbitals can distort a crystal far more than it really does."], "caution": "Some of these results are doubtful; see the notes after them.", "structure": {"cell": {"a": 10.063, "b": 6.146, "c": 5.895, "beta": 124.87}, "sites": [["Sn", "2a", 0, 0, 0], ["Mo", "2d", 0, 0.5, 0.5], ["F", "4i", 0.2717, 0, 0.1553], ["F", "8j", 0.0593, 0.2761, 0.3397]], "relaxed_in": "r²SCAN+U (U = 2.7 eV on Mo)", "starting_structure": "a calculated one, made by putting other elements into a structure from the Materials Project or the Crystallography Open Database and relaxing it with the learned potential PET-OMat"}, "values": {"magnetic_order": "ferromagnetic", "kind_of_order_is_decided_in_this_method": false, "net_moment_μB_per_formula_unit": 2.0, "magnetisation_T": 0.16, "site_moments_μB": {"Mo": 1.11, "F1": 0.04}, "with_spin_orbit": {"sizes_of_spin_moments_μB": {"Mo": 1.1}, "net_spin_moment_μB_per_formula_unit": 2.0}, "without_it_on_the_same_k_points": {"sizes_of_spin_moments_μB": {"Mo": 1.11}, "net_spin_moment_μB_per_formula_unit": 2.0}, "list_of_orders": [{"order": "spins opposed in 1/3 of the Mo–Mo pairs at 5.90 Å and all at 5.97 Å", "energy_meV_per_magnetic_atom": -0.1}, {"order": "spins opposed in 2/3 of the Mo–Mo pairs at 5.90 Å and all at 5.97 Å", "energy_meV_per_magnetic_atom": 0.0}, {"order": "parallel spins", "energy_meV_per_magnetic_atom": 0}, {"order": "spins opposed in 1/3 of the Mo–Mo pairs at 5.90 Å and half at 5.97 Å", "energy_meV_per_magnetic_atom": 0.0}, {"order": "spins opposed in all of the Mo–Mo pairs at 5.90 Å and none at 5.97 Å", "energy_meV_per_magnetic_atom": 0.0}]}, "ground_state": {"method": "r²SCAN+U", "program": "dft", "energy_above_hull_meV_per_atom": 144}, "notes_on_the_results": {"notes": ["By their coarse meshes of k-points, the list's energies can be several meV off.", "The lowest orders that were compared lie within 1 meV per magnetic atom of each other, so in this method the crystal would order only below about 10 K, if at all, unless other pairs of spins couple more strongly.", "The crystal's relaxation moved far from the starting structure.", "The crystal's relaxation began in space group Fm-3m with 8 atoms in the primitive cell, and didn't keep that symmetry.", "The magnetic order is undecided, since the lowest states are too close to rank with confidence. One of them has opposed spins and no net moment, and the values are for another.", "No state is clearly lower than this one, of those found from seven collinear starts. The list's distances and energies, per Mo, are from rougher runs with fewer k-points, on the structure relaxed from parallel spins. With the full k-points, and relaxed only where that promised a gain, the best other state lies 0.1 meV per Mo lower. That is so slight that parallel spins are shown by convention. The gap depends on the order: in r²SCAN+U and on the same k-points, another state, with opposed spins and no net moment, has a gap that is 0.13 eV wider. In the rougher runs, an opposed order at 0.0 meV per Mo has a gap in r²SCAN+U that is 0.23 eV wider than parallel spins'. The list leaves out further states, from +0.1 up.", "The electrons with a U may settle in several states, and this is the lowest that a search found in this cell. The orbitals with a U have less symmetry than the starting structure, and the atoms were free to follow. A run that starts from free atoms' orbitals, with high parallel spins, ends instead in a metal. That lies 74 meV per atom above the lowest state that a search of the orbitals finds, with both on a starting guess that a learned potential had relaxed and DFT hadn't."]}}